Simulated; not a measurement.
{"formula": "RbSnICl2", "space_group": "P2_1/m", "property": "electric field gradients and quadrupole couplings", "method": {"name": "r²SCAN+rVV10", "program": "dft", "known_error": "In our tests on 74 crystals, 83 quadrupole couplings of various elements lay typically 10% from the measured ones, and within 25% four times in five, though small ones can be far off."}, "notes": ["The gradients are for atoms at rest. Vzz is the tensor's principal value of largest size. A coupling is the size of eQVzz/h, for the isotope's tabulated quadrupole moment Q (Stone, IAEA, INDC(NDS)-0833, 2021).", "Spin–orbit coupling is left out, which can move the gradients at and beside Sn and I. In our tests it moved some heavy elements' by next to nothing, and Bi's in Bi₂Se₃ by over half.", "The remaining notes are on the crystal's structure and ground state.", "The gap of a halide in r²SCAN+rVV10 is typically 25 to 35% too narrow, by our tests.", "With spin–orbit coupling a gap in r²SCAN+rVV10 is usually too narrow, so it needn't be nearer the real one than the gap without."], "structure": {"cell": {"a": 6.266, "b": 7.057, "c": 8.088, "beta": 103.19}, "sites": [["Rb", "2e", 0.1852, 0.25, 0.3248], ["Sn", "2e", 0.3659, 0.25, 0.8881], ["I", "2e", 0.8394, 0.25, 0.8692], ["Cl", "4f", 0.2963, -0.007, 0.6717]], "relaxed_in": "r²SCAN+rVV10", "starting_structure": "a calculated one, made by putting other elements into a structure from the Materials Project or the Crystallography Open Database and relaxing it with the learned potential PET-OMat"}, "values": {"sites": {"Rb": {"Vzz_1e21_V_per_m2": 1.18, "asymmetry": 0.5, "isotope": "87Rb", "quadrupole_coupling_size_MHz": 3.82, "highest_NQR_line_MHz": 1.99}, "Sn": {"Vzz_1e21_V_per_m2": -15.2, "asymmetry": 0.14}, "I": {"Vzz_1e21_V_per_m2": 37.9, "asymmetry": 0.17, "isotope": "127I", "quadrupole_coupling_size_MHz": 631, "highest_NQR_line_MHz": 188}, "Cl": {"Vzz_1e21_V_per_m2": 12.5, "asymmetry": 0.06, "Vzz_axis": "towards a neighbouring Sn", "isotope": "35Cl", "quadrupole_coupling_size_MHz": 24.6, "highest_NQR_line_MHz": 12.3}}}, "ground_state": {"method": "r²SCAN+rVV10", "program": "dft", "energy_above_hull_meV_per_atom": 15, "magnetic_order": "none"}, "notes_on_the_results": {"notes": ["Among the atoms of Cl, Vzz lies along 2 different directions.", "By Löwdin's projections, Cl's p orbital along the axis of Vzz holds 1.66 electrons, and the two across it 1.93 each on average. These counts move charge from anions to cations, so they compare only between sites with like neighbours, and to about 0.03 electron. In our tests such counts followed large changes of a gradient, but not always those of about 10%."]}, "run_times": {"this_property": ["r²SCAN+rVV10 single point with electric field gradients (10 atoms, 120 k-points): 21 s on 16 vCPUs (Intel Xeon).", "r²SCAN+rVV10 single point (10 atoms, 120 k-points): 10 s on 16 vCPUs (Intel Xeon).", "Together these used 8.3 vCPU-minutes."]}}